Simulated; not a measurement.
{"material": "amorphous SiO₂/largely crystalline HfO₂ with an oxide layer of 50% Dy and 50% Gd, at 3.6×10¹⁴ cations/cm²", "family": "thinner and thicker dipole layers between amorphous silica and largely crystalline hafnia", "design": {"dopant": "Dy", "codopant": "Gd", "share": 50, "cations": 4}, "added_cations_1e14_per_cm2": {"Dy": 1.81, "Gd": 1.81}, "method": "Learned potentials made this structure. NEP89 quenched the two films, and PET-MAD relaxed them, and then, with every mass set to 25 u, melted the middle of the stack at 5000 K, held it at 3200 K for 4.5 ps, cooled it to 1400 K in 9 ps and then to 100 K, and relaxed it. r²SCAN in VASP at 420 eV (PAW, Γ point, dipole correction) then relaxed it for up to 12 steps, towards 0.12 eV/Å. Atoms tagged 0 stayed where the potentials put them, and those tagged 2 moved as one body. A threshold shift is the vacuum step of a blank, which is the same stack with a layer of HfO₂, less this stack's. The learned potential is poor for open 4f shells, so it melted Y in place of Dy, and only the DFT relaxation tells the two apart. There Dy is trivalent, with its 4f electrons held in the core, so their levels are left out of the gap. The learned potential is poor for open 4f shells, so it melted Y in place of Gd, and only the DFT relaxation tells the two apart. There Gd is trivalent, with its 4f electrons held in the core, so their levels are left out of the gap. Our DFT code has no PAW file of Eu, Gd or Yb with 4f in the core, so VASP calculated these cells. The undoped ones are our DFT code's. The blank's layer has as many cations as this one. What HSE06 adds to the blank is taken from a blank with eight. No cell was tested for whether bonds still join the silica to the hafnia.", "check_against_measurements": "At this dose the method failed its check. With La, Al and Y, mean shifts from the blank were 0.165 V off, where predicting no shift gives 0.166, though the three came out in the measured order. From the stack with no layer, which wasn't the check's zero, they were 0.05 V off. The measured values were interpolated or scaled from other doses, and the other elements and quantities are unchecked at this one. Measured with Dy alone, in other stacks: about −0.25 V from a 1 nm cap, of which an unknown share reached the interface (Van Elshocht et al., Journal of Vacuum Science and Technology B 27, 209, 2009). Measured with Gd alone, in other stacks: about −0.35 V from a cap of unknown dose, though +0.11 V without the gate's silicon overlayer (Caraveo-Frescas et al., Applied Physics Letters, 2012).", "limits": "There is no silicon channel, gate metal or fixed charge, and the layer was put at the interface by hand. The potentials have no explicit long-range electrostatics. PET-MAD's energies favour large dipoles more than r²SCAN's do, so it probably exaggerates differences between layers. The slab's free faces can set its gap. The melt's height is fixed by an assumed volume for each oxide, which the added thickness mostly repeats.", "note": "This is one small glass. Its step scatters from glass to glass by 0.6 to 1.2 V, depending on the layer, so only the mean of many is a prediction. A state's shares are of its weight inside VASP's PAW spheres, and another division would give other shares.", "caution": "Some of these results are doubtful; see the notes after them.", "zero_of_the_shifts": "The blank only adds HfO₂ to HfO₂, which should shift nothing, yet its vacuum step lies 0.21 ± 0.05 V from that of the stack with no layer, for an unknown cause. So the zero of these shifts is unsure by about that much, and those from the blank were mostly more negative than the measured ones.", "threshold_shift_of_all_cells_V": {"mean": -0.305, "standard_error": 0.072, "cells": 127, "mean_from_the_stack_with_no_layer": -0.09}, "left_out_of_the_mean_because": "the gap was under 0.2 eV", "r2SCAN": {"vacuum_step_hafnia_less_silica_eV": -2.855, "slab_gap_eV": 0.043, "highest_filled_state_shares": {"O": 0.98, "Si": 0.02, "Hf": 0.0, "Gd": 0.0, "Dy": 0.0}, "lowest_empty_state_shares": {"O": 0.16, "Si": 0.0, "Hf": 0.84, "Gd": 0.0, "Dy": 0.0}, "threshold_shift_V": 1.868, "largest_force_left_eV_per_angstrom": 0.291, "dopants": {"Dy": {"effective_coordination_number": 5.44, "oxygen_bond_angstrom": 2.284, "share_of_its_oxygens_on_Si": 0.4, "share_of_its_oxygens_on_Hf": 0.6}, "Gd": {"effective_coordination_number": 5.26, "oxygen_bond_angstrom": 2.282, "share_of_its_oxygens_on_Si": 0.45, "share_of_its_oxygens_on_Hf": 0.82}}, "Si_O_Si_bridges": 45, "oxygens_on_one_Si": 7, "O_O_bonds": 0}, "structure_from_the_learned_potentials": {"cell_angstrom": [10.5, 10.5, 28.0], "elements": "O O O O O O Si O O O O Si O Si O O O O O O Si Si O O O Si O O Si Si O O Si O O O Si Si O O O Si O Si O Si O O O O O Si Si Si O O Si Si O Si O Si O Si O O O Si O O O Si O O O Hf O O O Hf Hf Hf O O O Hf Hf O O O O O O O O O O O Hf O O Hf O Hf O Hf O O Hf Hf O O Hf O O Hf Hf Hf O O O O O Hf Hf Hf O O O O O O Hf O O O Hf Hf O O Hf Hf O O O Gd Dy O Gd Dy O O O O", "tags": "1000110101101101010001000110101111010011010010111001100011011011001000101211222212112122121222211111122121122121211221122221211112122112111222121111111111", "positions_angstrom": [[0.205, 5.788, 12.836], [0.661, 9.747, 8.265], [6.392, 0.08, 6.0], [7.056, 6.276, 7.89], [9.663, 1.743, 12.171], [6.635, 4.364, 9.799], [3.548, 4.322, 8.512], [1.279, 1.005, 13.799], [1.014, 5.761, 5.642], [2.261, 8.283, 9.934], [3.56, 10.34, 15.942], [2.032, 4.522, 5.941], [4.662, 6.755, 12.062], [8.185, 9.315, 12.603], [0.21, 8.219, 6.147], [8.717, 1.954, 9.583], [8.786, 9.761, 6.99], [3.826, 5.32, 9.789], [6.623, 9.384, 8.414], [3.448, 2.837, 9.159], [7.683, 5.137, 8.821], [4.719, 7.073, 13.685], [4.848, 4.446, 7.543], [6.923, 8.059, 6.065], [3.56, 4.6, 5.289], [10.265, 6.27, 9.623], [5.129, 4.225, 11.961], [0.083, 6.417, 8.054], [1.802, 9.787, 9.392], [8.781, 2.547, 8.014], [7.593, 7.926, 11.941], [2.683, 5.231, 12.154], [1.11, 8.443, 11.114], [4.129, 5.856, 14.639], [0.452, 0.403, 5.887], [1.15, 3.292, 12.13], [10.4, 6.648, 6.443], [6.131, 1.59, 6.568], [0.762, 5.176, 10.315], [8.803, 6.722, 13.988], [1.228, 3.154, 5.492], [1.142, 4.884, 11.864], [7.602, 1.926, 7.127], [0.953, 1.858, 6.453], [10.347, 7.613, 10.542], [5.069, 4.354, 5.936], [8.747, 5.801, 9.833], [4.242, 8.569, 14.005], [7.239, 2.563, 11.645], [2.431, 1.623, 7.063], [10.278, 2.245, 7.507], [0.416, 2.206, 13.052], [8.433, 1.539, 11.135], [3.51, 1.493, 8.255], [5.62, 2.829, 5.616], [5.017, 1.381, 7.721], [7.566, 6.624, 12.885], [6.681, 4.048, 11.38], [8.871, 6.285, 5.957], [4.063, 5.405, 11.378], [1.009, 10.072, 10.842], [7.275, 6.494, 6.298], [6.355, 6.871, 13.979], [10.421, 7.312, 13.495], [2.263, 4.556, 7.553], [8.531, 4.134, 7.883], [8.032, 10.496, 11.49], [10.399, 9.663, 6.82], [6.222, 5.468, 5.543], [3.064, 0.186, 9.064], [1.431, 7.989, 12.636], [7.186, 9.444, 6.879], [0.196, 6.458, 19.025], [3.996, 10.278, 22.698], [4.509, 9.283, 18.562], [9.091, 5.34, 18.558], [9.232, 2.631, 20.697], [7.492, 7.838, 22.653], [7.498, 10.28, 22.701], [5.743, 3.879, 22.281], [5.632, 3.042, 18.248], [7.495, 1.22, 21.176], [6.372, 9.48, 16.635], [1.07, 10.152, 16.2], [3.994, 2.585, 22.648], [9.564, 9.176, 18.928], [3.998, 6.465, 21.175], [9.245, 0.101, 20.887], [7.802, 3.791, 17.947], [3.993, 5.028, 22.706], [5.889, 6.841, 16.802], [2.238, 2.625, 20.696], [0.498, 5.025, 22.711], [9.24, 7.879, 20.695], [5.747, 0.102, 20.884], [6.006, 1.617, 16.838], [9.293, 8.231, 17.196], [4.684, 2.092, 14.192], [2.058, 3.745, 18.59], [7.518, 6.462, 19.099], [10.379, 0.638, 18.895], [5.748, 9.13, 22.273], [5.741, 2.628, 20.693], [5.172, 3.897, 14.492], [7.493, 5.03, 22.71], [9.186, 2.202, 18.504], [2.001, 5.347, 17.321], [0.488, 2.583, 22.651], [9.242, 3.88, 22.285], [5.96, 7.753, 18.576], [5.747, 5.349, 20.891], [3.995, 4.17, 18.665], [7.495, 6.468, 21.181], [7.072, 3.879, 14.457], [1.964, 2.386, 17.21], [2.249, 9.127, 22.274], [0.499, 6.462, 21.178], [6.011, 0.154, 18.26], [5.055, 4.136, 16.494], [2.254, 7.874, 20.689], [7.488, 2.587, 22.654], [4.002, 7.836, 22.646], [9.246, 5.353, 20.899], [2.761, 9.525, 17.571], [3.995, 1.216, 21.173], [0.723, 7.118, 17.07], [9.6, 5.651, 16.671], [7.468, 9.29, 18.975], [7.394, 1.463, 19.09], [0.504, 7.833, 22.645], [4.473, 1.441, 18.935], [2.247, 5.347, 20.888], [9.246, 9.132, 22.279], [4.298, 6.642, 18.917], [0.619, 7.529, 14.973], [0.496, 10.274, 22.704], [4.036, 5.859, 17.069], [0.833, 1.538, 15.843], [9.487, 1.972, 16.548], [2.243, 0.099, 20.885], [0.494, 1.215, 21.178], [2.244, 3.879, 22.281], [2.751, 7.753, 16.665], [5.748, 7.878, 20.689], [1.027, 8.748, 18.372], [8.821, 3.908, 15.532], [5.466, 0.25, 14.975], [9.716, 8.828, 13.04], [2.145, 9.278, 14.439], [7.614, 8.017, 15.691], [7.517, 5.217, 12.136], [10.484, 2.984, 14.437], [7.381, 9.634, 14.002], [10.474, 3.755, 18.761]]}, "structure_after_r2SCAN": {"cell_angstrom": [10.5, 10.5, 28.0], "elements": "O O O O O O Si O O O O Si O Si O O O O O O Si Si O O O Si O O Si Si O O Si O O O Si Si O O O Si O Si O Si O O O O O Si Si Si O O Si Si O Si O Si O Si O O O Si O O O Si O O O Hf O O O Hf Hf Hf O O O Hf Hf O O O O O O O O O O O Hf O O Hf O Hf O Hf O O Hf Hf O O Hf O O Hf Hf Hf O O O O O Hf Hf Hf O O O O O O Hf O O O Hf Hf O O Hf Hf O O O Gd Dy O Gd Dy O O O O", "tags": "1000110101101101010001000110101111010011010010111001100011011011001000101211222212112122121222211111122121122121211221122221211112122112111222121111111111", "positions_angstrom": [[0.118, 5.67, 12.791], [0.661, 9.747, 8.265], [6.392, 0.08, 6.0], [7.056, 6.276, 7.89], [9.462, 1.685, 12.17], [6.583, 4.362, 9.748], [3.548, 4.322, 8.512], [1.155, 0.956, 13.643], [1.014, 5.761, 5.642], [2.223, 8.246, 9.882], [3.38, 10.41, 15.828], [2.032, 4.522, 5.941], [4.443, 6.789, 11.984], [8.035, 9.23, 12.44], [0.21, 8.219, 6.147], [8.696, 1.971, 9.576], [8.786, 9.761, 6.99], [3.751, 5.346, 9.767], [6.623, 9.384, 8.414], [3.448, 2.837, 9.159], [7.683, 5.137, 8.821], [4.578, 7.094, 13.592], [4.848, 4.446, 7.543], [6.923, 8.059, 6.065], [3.56, 4.6, 5.289], [10.231, 6.276, 9.594], [5.061, 4.25, 11.922], [0.083, 6.417, 8.054], [1.815, 9.773, 9.362], [8.781, 2.547, 8.014], [7.428, 7.843, 11.784], [2.626, 5.026, 12.174], [1.051, 8.418, 11.035], [3.918, 5.908, 14.52], [0.452, 0.403, 5.887], [0.988, 3.18, 11.822], [10.4, 6.648, 6.443], [6.131, 1.59, 6.568], [0.796, 5.251, 10.271], [8.671, 6.634, 13.825], [1.228, 3.154, 5.492], [1.078, 4.8, 11.787], [7.602, 1.926, 7.127], [0.953, 1.858, 6.453], [10.258, 7.638, 10.475], [5.069, 4.354, 5.936], [8.745, 5.743, 9.867], [4.187, 8.612, 13.935], [7.069, 2.472, 11.554], [2.431, 1.623, 7.063], [10.278, 2.245, 7.507], [0.333, 2.14, 12.854], [8.291, 1.475, 11.057], [3.51, 1.493, 8.255], [5.62, 2.829, 5.616], [5.017, 1.381, 7.721], [7.431, 6.554, 12.73], [6.587, 3.981, 11.303], [8.871, 6.285, 5.957], [3.947, 5.392, 11.344], [1.022, 10.054, 10.832], [7.275, 6.494, 6.298], [6.208, 6.767, 13.816], [10.302, 7.254, 13.339], [2.263, 4.556, 7.553], [8.531, 4.134, 7.883], [7.905, 10.428, 11.367], [10.399, 9.663, 6.82], [6.222, 5.468, 5.543], [3.064, 0.186, 9.064], [1.325, 7.882, 12.539], [7.186, 9.444, 6.879], [-0.028, 6.484, 18.745], [3.754, 10.388, 22.359], [4.252, 9.364, 18.373], [8.812, 5.432, 18.262], [8.991, 2.742, 20.358], [7.251, 7.948, 22.314], [7.257, 10.391, 22.362], [5.502, 3.989, 21.942], [5.367, 3.105, 17.977], [7.253, 1.331, 20.836], [6.128, 9.424, 16.503], [0.874, 10.23, 16.048], [3.752, 2.696, 22.309], [9.294, 9.335, 18.649], [3.757, 6.576, 20.836], [9.004, 0.212, 20.548], [7.498, 3.906, 17.785], [3.751, 5.139, 22.367], [5.658, 6.845, 16.528], [1.997, 2.735, 20.356], [0.257, 5.135, 22.371], [8.999, 7.989, 20.356], [5.506, 0.213, 20.544], [5.758, 1.622, 16.612], [9.07, 8.349, 16.95], [4.475, 2.072, 14.009], [1.792, 3.887, 18.329], [7.28, 6.608, 18.784], [10.119, 0.804, 18.569], [5.506, 9.241, 21.934], [5.5, 2.739, 20.353], [4.963, 3.862, 14.276], [7.252, 5.14, 22.371], [8.904, 2.348, 18.162], [1.771, 5.453, 17.046], [0.247, 2.693, 22.312], [9.001, 3.99, 21.946], [5.697, 7.85, 18.246], [5.505, 5.46, 20.552], [3.735, 4.254, 18.391], [7.254, 6.579, 20.841], [6.846, 3.793, 14.348], [1.75, 2.516, 16.972], [2.007, 9.238, 21.934], [0.258, 6.573, 20.839], [5.748, 0.221, 18.054], [4.783, 4.141, 16.256], [2.013, 7.985, 20.349], [7.246, 2.697, 22.314], [3.761, 7.946, 22.307], [9.005, 5.463, 20.559], [2.505, 9.62, 17.427], [3.754, 1.327, 20.834], [0.505, 7.222, 16.879], [9.316, 5.796, 16.406], [7.226, 9.402, 18.761], [7.153, 1.546, 18.786], [0.262, 7.944, 22.306], [4.196, 1.521, 18.669], [2.005, 5.457, 20.549], [9.005, 9.242, 21.939], [4.059, 6.732, 18.617], [0.428, 7.542, 14.825], [0.255, 10.384, 22.365], [3.803, 5.887, 16.793], [0.646, 1.607, 15.654], [9.292, 2.178, 16.224], [2.002, 0.209, 20.545], [0.253, 1.325, 20.839], [2.003, 3.989, 21.942], [2.494, 7.887, 16.468], [5.506, 7.988, 20.349], [0.744, 8.841, 18.191], [8.796, 4.129, 15.0], [5.259, 0.225, 14.793], [9.569, 8.737, 12.861], [1.998, 9.284, 14.324], [7.425, 7.98, 15.51], [7.478, 5.098, 12.087], [10.539, 3.053, 14.2], [7.234, 9.537, 13.849], [10.209, 3.862, 18.423]]}, "notes_on_the_results": {"known_limit": "Where our DFT code holds a lanthanide's 4f shell in the core, it uses pslibrary's PAW files with an added f projector. That projector was set by agreement with VASP, so a repeat in VASP isn't wholly independent. "}, "run_times": ["melt and quench of 2 cells with the learned potential PET-MAD, 64 runs (154 atoms): 1,922 to 4,210 s each on 4 vCPUs (AMD EPYC, Intel Xeon).", "r²SCAN relaxation in VASP, 128 runs (154 atoms): 624 to 10,352 s each on 16 vCPUs (AMD EPYC, Intel Xeon).", "HSE06 single point in VASP, 4 runs (154 atoms): 999 to 1,909 s each on 16 vCPUs (AMD EPYC, Intel Xeon)."]}